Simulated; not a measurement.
{"formula": "NaZn(OH)3·3H2O", "space_group": "P-1", "property": "relaxed structure and formation energy", "method": {"name": "r²SCAN+rVV10", "program": "dft", "known_error": "On molecular and organic crystals with hydrogen in our tests, none with a Hubbard U, it put 14 formation energies 0.1 eV per atom below their measured enthalpies, and made volumes 5% too small, on average. Its competing phases and elements may have used one too. Put on one zero, their energies agreed within 0.13 meV per atom in nine of ten, but about one magnetic run in fifty ended in another state."}, "notes": ["The hull is built from a list of measured and predicted phases of these elements, in the same method. Most of those were relaxed by a learned potential and then loosely by DFT, which in a few left the potential's cell as it was.", "The formation energy leaves out zero-point energy, which matters with so much hydrogen.", "A label such as O1 counts that element's sites, in the structure's order.", "The formation energy is relative to bcc Na, hcp Zn, O₂ molecules and H₂ molecules.", "Our list of phases has no other structure of this formula, so none was compared.", "The gap in r²SCAN+rVV10 is typically 20 to 30% too narrow, by our tests."], "structure": {"cell": {"a": 3.275, "b": 7.987, "c": 10.996, "alpha": 94.8, "beta": 97.84, "gamma": 94.31}, "sites": [["Na", "2i", 0.1912, 0.2143, 0.2737], ["Zn", "2i", 0.2321, 0.4131, 0.8268], ["O", "2i", 0.1507, 0.3361, 0.649], ["O", "2i", 0.2455, 0.9774, 0.3772], ["O", "2i", 0.2346, 0.6625, 0.5934], ["O", "2i", 0.2344, 0.4533, 0.1501], ["O", "2i", 0.2222, 0.2295, 0.9336], ["O", "2i", 0.3872, 0.8995, 0.8626], ["H", "2i", 0.0651, 0.8121, 0.071], ["H", "2i", 0.1119, 0.8611, 0.3652], ["H", "2i", 0.0979, 0.6699, 0.5093], ["H", "2i", 0.1961, 0.5423, 0.607], ["H", "2i", 0.1995, 0.3813, 0.0722], ["H", "2i", 0.3409, 0.0181, 0.8821], ["H", "2i", 0.5317, 0.9711, 0.4111], ["H", "2i", 0.42, 0.3134, 0.6285], ["H", "2i", 0.5242, 0.8585, 0.9382]], "relaxed_in": "r²SCAN+rVV10", "before_relaxation": {"source": "a calculated one from the Materials Project", "space_group": "P-1", "cell": {"a": 3.467, "b": 8.201, "c": 11.181, "alpha": 94.4, "beta": 98.25, "gamma": 92.22}, "sites": [["Na", "2i", 0.2054, 0.2227, 0.2842], ["Zn", "2i", 0.2313, 0.4096, 0.8224], ["O", "2i", 0.1603, 0.34, 0.6444], ["O", "2i", 0.1877, 0.9744, 0.3741], ["O", "2i", 0.229, 0.663, 0.5938], ["O", "2i", 0.2466, 0.4659, 0.1541], ["O", "2i", 0.2575, 0.2309, 0.9353], ["O", "2i", 0.3603, 0.8997, 0.8523], ["H", "2i", 0.0137, 0.8015, 0.0598], ["H", "2i", 0.0488, 0.8705, 0.3852], ["H", "2i", 0.1054, 0.6741, 0.5096], ["H", "2i", 0.2023, 0.544, 0.6049], ["H", "2i", 0.2187, 0.3941, 0.0781], ["H", "2i", 0.3252, 0.0174, 0.8747], ["H", "2i", 0.38, 0.939, 0.3226], ["H", "2i", 0.4124, 0.306, 0.6246], ["H", "2i", 0.4827, 0.8546, 0.9277]]}}, "values": {"formation_energy_eV_per_atom": -1.221, "energy_above_hull_meV_per_atom": 8, "cohesive_energy_eV_per_atom": 3.63, "band_gap_eV": 4.15, "gap_is_direct": false, "least_direct_gap_eV": 4.17, "density_g_per_cm3": 2.27, "volume_Å3_per_atom": 8.32, "magnetic_order": "none", "dimensions_of_bonding": 1, "is_polar": false, "nearest_neighbours_Å": {"O–H": 0.97, "Zn–O": 1.95, "Na–O": 2.29}, "neighbours": {"Na": "6 O at 2.29 to 2.44 Å [NaO₆ octahedron, angles 83 to 95°]", "Zn": "4 O (1 at 1.95, 2 at 1.96 and 1 at 1.98 Å) [ZnO₄ tetrahedron, angles 103 to 114°]", "O1 and O5": "1 H at 0.97 Å and 1 Zn at 1.96 to 1.98 Å", "O2": "2 H at 0.97 and 0.99 Å (107° apart) and 1 Na at 2.29 Å", "O3 and O6": "2 H at 0.98 to 0.99 Å (105 to 108° apart) and 2 Na at 2.32 to 2.36 Å (Na–O–Na 89°)", "O4": "1 H at 0.98 Å, 2 Zn at 1.95 and 1.96 Å (Zn–O–Zn 114°) and 1 Na at 2.44 Å", "H1, H7 and H8": "1 O at 0.97 Å, facing 1 O at 2.33 to 2.39 Å (O–H···O 121 to 157°)", "H2 and H4": "1 O at 0.99 Å, facing 1 O at 1.72 to 1.75 Å (O–H···O 173 to 175°)", "H3, H5, H6 and H9": "1 O at 0.98 Å, facing 1 O at 1.76 to 1.88 Å (O–H···O 170 to 175°)"}, "shortest_distances_of_other_pairs_Å": {"Na–Na": 3.27, "Zn–Zn": 3.27, "Na–Zn": 3.57}, "lowest_mixture_of_other_formulas": [{"formula": "NaOH·4H2O", "space_group": "C2", "share_of_atoms": 0.882, "formation_energy_eV_per_atom": -1.171, "structure_is_from": "the Materials Project"}, {"formula": "ZnO", "space_group": "P6_3mc", "share_of_atoms": 0.118, "formation_energy_eV_per_atom": -1.665, "structure_is_from": "the Materials Project"}], "energy_above_that_mixture_meV_per_atom": 8}, "notes_on_the_results": {"notes": ["DFT reaches this structure both by itself and after a learned potential has taken the relaxation's first steps. No distortion of lower symmetry was looked for, except any that an order of spins or orbitals brings, so the crystal may be unstable against one.", "The strongest bonds, judged by their lengths, form chains, and the shortest contact between those is O–H at 1.72 Å. Between atoms other than H it is O–O at 2.71 Å.", "The relaxed crystal is itself among the listed phases, one from the Materials Project, and the Materials Project or the COD lists a sample in its space group.", "No moments survive from a start with parallel spins.", "The band gap is indirect, from the zone-boundary point k = (0, 0, 0.5) to Γ. At their nearest, the two edges' k-points lie 0.29 Å⁻¹ apart. The least direct gap lies at Γ. Here k is in the reciprocal axes of the conventional cell."]}, "run_times": {"relaxation_and_ground_state": ["The learned potential PET-MAD, first guess at the structure, which DFT may not use (34 atoms): 17 s on 4 vCPUs (Intel Xeon).", "r²SCAN+rVV10 single point, 2 runs (34 atoms, 32 k-points, spin-polarised): 9 to 11 s each on 16 vCPUs (AMD EPYC).", "r²SCAN+rVV10 relaxation, 4 runs (34 atoms): from 15 s (20 k-points, 9 steps) to 22 s (144 k-points, 2 steps) on 16 vCPUs (AMD EPYC), summing to 73 s.", "r²SCAN+rVV10 single point with band energies, 2 runs (34 atoms, 32 k-points): 6 s (bands at 15 k-points) and 14 s (bands at 129 k-points) on 16 vCPUs (AMD EPYC).", "Together these used 31 vCPU-minutes."]}}